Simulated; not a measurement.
{"formula": "Eu2AmMoO6", "space_group": "P-1", "property": "magnetic ground state among collinear orders", "method": {"name": "r²SCAN+U (U = 2.7 eV on Mo)", "program": "dft", "known_error": "On oxides and halides with a U in our tests, it told rightly whether a magnet has a net moment or is an antiferromagnet in 158 of 184, missed measured ordered moments by 0.3 μB on average, and gave an order to 10 of 11 that really have none."}, "notes": ["The moments are spins alone, and a site's is that within a sphere whose radius is about 0.4 of its atom's shortest bond. That holds only a third to three quarters of a 4d or 5d ion's spin.", "A label such as O1 counts that element's sites, in the structure's order.", "The values with spin–orbit coupling rest on a further run, with no atom moved and the spins started along c. All the others leave it out.", "The polarisation is averaged over about 0.1 eV.", "Nearly all the compounds of Am from which the hull is built are copies of like elements' compounds, so a missing competing phase is likelier than usual.", "r²SCAN can make the volume of a compound of divalent Eu 5% too small.", "A partly filled 5f shell has several states in r²SCAN, and a calculation can end in one that is up to 0.1 eV per atom above the lowest, with another gap and another ranking of the magnetic orders. In our tests against measurement, r²SCAN bound trivalent americium too weakly, by about 0.8 eV for each Am atom, and tetravalent by 0.4. So it can make americium divalent where it really isn't.", "The moments on americium are the spins alone, without the orbital moment. In trivalent americium, the usual kind, the orbital moment cancels the spin, so americium may really have no moment.", "With a U, an order of the d orbitals can distort a crystal far more than it really does."], "caution": "Some of these results are doubtful; see the notes after them.", "structure": {"cell": {"a": 5.733, "b": 5.825, "c": 5.902, "alpha": 90.69, "beta": 118.99, "gamma": 119.18}, "sites": [["Eu", "2i", 0.4879, 0.2597, 0.7193], ["Am", "1a", 0, 0, 0], ["Mo", "1g", 0, 0.5, 0.5], ["O", "2i", 0.1398, 0.8166, 0.3502], ["O", "2i", 0.1431, 0.3337, 0.3226], ["O", "2i", 0.4584, 0.711, 0.8461]], "relaxed_in": "r²SCAN+U (U = 2.7 eV on Mo)", "starting_structure": "a guess, made by putting other elements into another crystal's structure, with its cell estimated from like compounds, by learned potentials and a fit to DFT's volumes"}, "values": {"magnetic_order": "ferromagnetic", "kind_of_order_is_decided_in_this_method": true, "net_moment_μB_per_formula_unit": 21.0, "magnetisation_T": 1.72, "site_moments_μB": {"Eu": 6.45, "Am": 5.12, "Mo": 1.18, "O1": -0.04, "O2": -0.03, "O3": -0.05}, "spin_polarisation_at_fermi_level_percent": 100, "whole_band_gap_of_the_insulating_spin_eV": 4.58, "with_spin_orbit": {"sizes_of_spin_moments_μB": {"Eu": 6.42, "Am": 4.89, "Mo": 1.21}, "net_spin_moment_μB_per_formula_unit": 20.78}, "without_it_on_the_same_k_points": {"sizes_of_spin_moments_μB": {"Eu": 6.45, "Am": 5.12, "Mo": 1.18}, "net_spin_moment_μB_per_formula_unit": 21.0}, "list_of_orders": [{"order": "parallel spins", "energy_meV_per_magnetic_atom": 0}, {"order": "spins opposed in all of the Am–Mo pairs at 4.12 Å, none at 4.14 Å, none at 4.17 Å and none of the Eu–Mo pairs at 3.44 Å", "energy_meV_per_magnetic_atom": 11.3}, {"order": "spins opposed in half of the Am–Mo pairs at 4.12 Å, none at 4.14 Å, half at 4.17 Å and none of the Eu–Mo pairs at 3.44 Å", "energy_meV_per_magnetic_atom": 12.8}, {"order": "Eu and Am opposed to Mo (spins opposed in all of the Am–Mo pairs at 4.12 Å, all at 4.14 Å, all at 4.17 Å and all of the Eu–Mo pairs at 3.44 Å)", "energy_meV_per_magnetic_atom": 27}, {"order": "Am and Mo opposed to Eu (spins opposed in none of the Am–Mo pairs at 4.12 Å, none at 4.14 Å, none at 4.17 Å and all of the Eu–Mo pairs at 3.44 Å)", "energy_meV_per_magnetic_atom": 36}, {"order": "Am opposed to Eu and Mo (spins opposed in all of the Am–Mo pairs at 4.12 Å, all at 4.14 Å, all at 4.17 Å and none of the Eu–Mo pairs at 3.44 Å)", "energy_meV_per_magnetic_atom": 46}]}, "ground_state": {"method": "r²SCAN+U", "program": "dft", "energy_above_hull_meV_per_atom": 76}, "notes_on_the_results": {"notes": ["By their coarse meshes of k-points, the list's energies can be several meV off.", "The crystal's relaxation began in space group I4/m with 10 atoms in the primitive cell, and didn't keep that symmetry.", "Two compounds that might be among its lowest competing phases, Am₅Mo₃O₁₆ (structure by analogy, space group Pn-3n, with 96 atoms in its primitive cell) and Eu₄Mo₄O₁₁ (from the Materials Project, space group Pbam, with 76 atoms in its primitive cell), went uncalculated, so the energy above the hull may be too low.", "The pairs of Am and Mo spins that O bridges at over 140° are Am–O–Mo at 4.12 to 4.17 Å (143 to 148°).", "This is the lowest state found from 17 collinear starts. The list's distances and energies, per Eu or Am or Mo atom, are from rougher runs with fewer k-points, on the structure relaxed from parallel spins. With the two compared states relaxed and with the full k-points, the best other state lies 10.0 meV per Eu or Am or Mo atom higher. The list leaves out further states, from +22 up.", "The electrons with a U may settle in several states, and this is the lowest that a search found in this cell. The orbitals with a U have less symmetry than the starting structure, and the atoms were free to follow.", "It is a half-metal, with its gap in the minority spin. r²SCAN puts europium's filled 4f states too high, which often closes a gap, and then makes its magnetic order and spin polarisation unreliable. In that functional the crystal's electrons nearly fill whole bands, so the real one may well be a semiconductor. r²SCAN puts the filled 5f levels of americium too high and the empty ones too low, which can close a gap, and then makes its magnetic order and spin polarisation unreliable."]}}